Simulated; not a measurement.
{"formula": "C16H14N2O3S", "space_group": "P-1", "property": "effective masses", "method": {"name": "r²SCAN+rVV10 without spin–orbit coupling or phonons, as the bare bands' conductivity masses, averaged over each edge's carriers at 300 K", "program": "The DFT code and BoltzTraP2 26.3.1"}, "notes": ["A carrier's mass is the harmonic mean over directions.", "The distance to the next band is the least at one k-point, among the states within 0.1 eV of the edge.", "Values are capped at 50 mₑ. A heavier mass is only rough, and the interpolation's noise can make it far too light.", "Coordinates of k are in the reciprocal axes of the conventional cell.", "The remaining notes are on the crystal's structure and ground state.", "In a crystal of molecules, the gap in r²SCAN+rVV10 was typically 35 to 45% narrower than by G₀W₀ in our tests."], "structure": {"cell": {"a": 8.141, "b": 8.422, "c": 11.519, "alpha": 94.23, "beta": 113.63, "gamma": 105.11}, "sites": [["C", "2i", 0.0264, 0.3943, 0.2669], ["C", "2i", 0.04, 0.4955, 0.6798], ["C", "2i", 0.0602, 0.6801, 0.3609], ["C", "2i", 0.1424, 0.2702, 0.5573], ["C", "2i", 0.1911, 0.4535, 0.2539], ["C", "2i", 0.2037, 0.5526, 0.6585], ["C", "2i", 0.2238, 0.7355, 0.34], ["C", "2i", 0.2549, 0.4435, 0.5982], ["C", "2i", 0.2907, 0.6258, 0.2913], ["C", "2i", 0.2893, 0.0885, 0.8123], ["C", "2i", 0.3188, 0.8396, 0.0684], ["C", "2i", 0.3022, 0.2801, -0.0041], ["C", "2i", 0.3753, 0.0171, 0.7505], ["C", "2i", 0.4077, 0.7668, 0.0094], ["C", "2i", 0.3966, 0.1996, 0.9321], ["C", "2i", 0.4287, 0.9463, 0.1889], ["H", "2i", 0.0508, 0.7392, 0.7601], ["H", "2i", 0.1235, 0.0369, 0.4689], ["H", "2i", 0.1667, 0.8123, 0.0232], ["H", "2i", 0.1372, 0.0605, 0.7668], ["H", "2i", 0.2461, 0.3679, 0.2175], ["H", "2i", 0.2076, 0.3376, 0.9288], ["H", "2i", 0.214, 0.186, 0.0253], ["H", "2i", 0.2859, 0.6846, 0.6885], ["H", "2i", 0.3033, 0.2081, 0.4754], ["H", "2i", 0.2924, 0.9365, 0.6553], ["H", "2i", 0.3234, 0.6808, 0.9169], ["H", "2i", 0.3765, 0.4863, 0.5779], ["H", "2i", 0.4214, 0.6741, 0.2826], ["H", "2i", 0.406, 0.3762, 0.0809], ["O", "2i", 0.1256, 0.9958, 0.1873], ["O", "2i", 0.3287, 0.9066, 0.3805], ["O", "2i", 0.4384, 0.1846, 0.3522], ["N", "2i", 0.0089, 0.7898, 0.4209], ["N", "2i", 0.1913, 0.1638, 0.4945], ["S", "2i", 0.3196, 1.0217, 0.2734]], "relaxed_in": "r²SCAN+rVV10", "starting_structure": "a measured one from the Crystallography Open Database"}, "values": {"electron_mass_mₑ": 5.2, "electron_masses_by_direction_mₑ": {"at 17° from a": 2.7, "at 20° from the normal to the ac plane": 5.4, "at 2° from the normal to the ab plane": "over 50"}, "electron_density_of_states_mass_mₑ": 4.8, "effective_density_of_conduction_states_at_300_K_per_cm3": 2.6e+20, "conduction_bottom_at": "zone-boundary point k = (0, 0.5, −0.5)", "distance_to_the_next_conduction_band_eV": 0.08, "hole_mass_mₑ": 12, "hole_masses_by_direction_mₑ": {"along b": 4.3, "at 15° from a": "over 50", "at 4° from the normal to the ab plane": "over 50"}, "hole_density_of_states_mass_mₑ": 11, "effective_density_of_valence_states_at_300_K_per_cm3": 9.6e+20, "valence_top_at": "zone-boundary point k = (0, 0.5, −0.5)", "distance_to_the_next_valence_band_eV": 0.14}, "ground_state": {"method": "r²SCAN+rVV10", "program": "dft", "energy_above_hull_meV_per_atom": 215, "magnetic_order": "none"}, "notes_on_the_results": {"notes": ["Electrons, whose edge lies at the zone-boundary point k = (0, 0.5, −0.5): 2.67 mₑ at 17° from a, 5.36 at 20° from the normal to the ac plane and 87 at 2° from the normal to the ab plane, with a harmonic mean of 5.25. Their density-of-states mass, with all bands and valleys, is 4.77 mₑ. At the edge's own wavevector, the next band lies 0.22 eV higher. Among the states within 0.1 eV of the edge, that vertical distance falls to about 0.08 eV.", "Holes, whose edge lies at the zone-boundary point k = (0, 0.5, −0.5): 4.27 mₑ along b, 210 at 15° from a and 670 at 4° from the normal to the ab plane, with a harmonic mean of 12.5. Their density-of-states mass, with all bands and valleys, is 11.3 mₑ. At the edge's own wavevector, the next band lies 0.34 eV lower. Among the states within 0.1 eV of the edge, that vertical distance falls to about 0.14 eV.", "The remaining notes are on the crystal's structure and ground state.", "Its volume ends 8% smaller than in the measured structure from which it began. The calculation leaves out thermal and zero-point expansion."], "on_the_method": {"known_error": "We have no test on crystals of molecules or on bands as narrow as its electrons' and holes', whose masses depend strongly on the functional, and whose real carriers often hop as small polarons."}}, "run_times": {"this_property": ["r²SCAN+rVV10 single point with band energies, 5 runs (72 atoms, 18 k-points): from 14 s (bands at 1 k-point) to 2.2 min (bands at 320 k-points) on 16 vCPUs (Intel Xeon), summing to 5.5 min.", "BoltzTraP2, band interpolation and Boltzmann transport (72 atoms, 6 bands, 228 irreducible k-points): 3 s on 4 vCPUs (Intel Xeon).", "Together these used 89 vCPU-minutes."]}}